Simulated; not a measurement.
{"formula": "Zr3RuS6", "space_group": "R-3", "property": "electric field gradients and quadrupole couplings", "method": {"name": "r²SCAN", "program": "dft", "known_error": "In our tests on 74 crystals, 83 quadrupole couplings of various elements lay typically 10% from the measured ones, and within 25% four times in five, though small ones can be far off."}, "notes": ["The gradients are for atoms at rest. Vzz is the tensor's principal value of largest size. A coupling is the size of eQVzz/h, for the isotope's tabulated quadrupole moment Q (Stone, IAEA, INDC(NDS)-0833, 2021). A site's number counts its element's sites in the structure's order."], "caution": "Some of these results are doubtful; see the notes after them.", "structure": {"cell": {"a": 6.221, "c": 17.427}, "sites": [["Zr", "3a", 0, 0, 0], ["Zr", "6c", 0, 0, 0.3264], ["Ru", "3b", 0, 0, 0.5], ["S", "18f", 0.0058, 0.3249, 0.5786]], "relaxed_in": "r²SCAN", "starting_structure": "a calculated one from the Alexandria database"}, "values": {"sites": {"Zr1": {"Vzz_1e21_V_per_m2": -2.57, "asymmetry": 0.0, "isotope": "91Zr", "quadrupole_coupling_size_MHz": 10.9, "highest_NQR_line_MHz": 3.28}, "Zr2": {"Vzz_1e21_V_per_m2": -3.85, "asymmetry": 0.0, "isotope": "91Zr", "quadrupole_coupling_size_MHz": 16.4, "highest_NQR_line_MHz": 4.92}, "Ru": {"Vzz_1e21_V_per_m2": 2.04, "asymmetry": 0.0, "isotope": "101Ru", "quadrupole_coupling_size_MHz": 22.7, "highest_NQR_line_MHz": 6.8}, "S": {"Vzz_1e21_V_per_m2": 5.28, "asymmetry": 0.54, "Vzz_axis": "towards a neighbouring Ru", "isotope": "33S", "quadrupole_coupling_size_MHz": 8.87, "highest_NQR_line_MHz": 4.64}}}, "ground_state": {"method": "r²SCAN", "program": "dft", "energy_above_hull_meV_per_atom": 67, "magnetic_order": "none"}, "notes_on_the_results": {"notes": ["By Löwdin's projections, S's p orbital along the axis of Vzz holds 1.45 electrons, and the two across it 1.57 each on average. These counts move charge from anions to cations, so they compare only between sites with like neighbours, and to about 0.03 electron. In our tests an imbalance of under 0.2 electron followed the gradient poorly.", "At Zr1, Zr2 and Ru, a coarser mesh of k-points may change the gradient by up to a quarter, or by 0.04 × 10²¹ V/m² where it is small."]}, "run_times": {"this_property": ["r²SCAN single point with electric field gradients, 2 runs (10 atoms): 10 s (10×10×10 k-mesh) and 17 s (13×13×13 k-mesh) on 16 vCPUs (AMD EPYC).", "r²SCAN single point (10 atoms, 448 k-points): 7 s on 16 vCPUs (AMD EPYC).", "Together these used 9.1 vCPU-minutes."]}}